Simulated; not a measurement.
{"formula": "Y2Rh", "space_group": "Pnma", "property": "Bader charges", "method": {"name": "r²SCAN, with Bader's analysis of the density", "program": "our DFT code", "known_error": "In our tests on over 100 crystals, our DFT code's and VASP's mean charges of an element differed by 0.01 e in the median, and by about 0.3 e at most, in perchlorates, where our DFT code's match a calculation with all the electrons."}, "notes": ["Sites are numbered by element in the order of the structure's list, and are given only where an element's atoms differ by 0.05 e or more.", "A Bader charge is not an oxidation state: in a salt it's usually smaller, and in an alloy it also counts how the atoms share the space.", "Our own script averages the atoms' charges, and gives any maximum of the density on a bond between two like atoms of a non-metal or metalloid to those atoms.", "Electrons between the atoms, as in an electride, count as an atom's unless the density has a maximum there."], "structure": {"cell": {"a": 7.136, "b": 4.731, "c": 8.714}, "sites": [["Y", "4c", 0.0094, 0.25, 0.1629], ["Y", "4c", 0.1398, 0.25, 0.585], ["Rh", "4c", 0.2422, 0.25, 0.9139]], "relaxed_in": "r²SCAN", "starting_structure": "a calculated one from the Open Quantum Materials Database"}, "values": {"mean_charges_e": {"Y": 1.37, "Rh": -2.75}, "charges_of_unlike_sites_e": {"Y1": 1.4, "Y2": 1.34}, "mean_basin_volumes_Å3": {"Y": 18.2, "Rh": 37.1}}, "ground_state": {"method": "r²SCAN", "program": "our DFT code", "energy_above_hull_meV_per_atom": 35, "magnetic_order": "none"}, "run_times": {"this_property": ["Our DFT code, r²SCAN single point with Bader charges (12 atoms, 280 k-points): 35 s on 4 vCPUs (AMD EPYC)."]}}